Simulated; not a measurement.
{"formula": "RbIr(PO4)2", "space_group": "R-3", "property": "Mössbauer parameters", "of": {"nucleus": "193Ir"}, "method": {"name": "r²SCAN", "program": "dft", "known_error": "These runs use the DFT code's usual PAW data, as the ground state did."}, "notes": ["The hyperfine field rests on the calculated magnetic order, leaves out its orbital and dipolar parts, which can be as large, and isn't given as a value. It has hardly been tested at this nucleus, and may be several times off.", "Spin–orbit coupling is left out, which can move the gradients at and beside Ir. In our tests it moved some heavy elements' by next to nothing, and Bi's in Bi₂Se₃ by over half.", "The gradients are those of the magnetic state, whose order, uneven filling of the orbitals or slight distortion can give a site a gradient or an asymmetry that the structure's symmetry forbids.", "The gradient at Ir depends on how its open d shell is filled, which spin–orbit coupling, left out here, can change. In our tests on four salts of Fe with nearly degenerate d orbitals, the splittings were mostly 1.6 to 3 times too large.", "The remaining notes are on the crystal's structure and ground state.", "Without a U, r²SCAN can turn an insulating oxide or halide with moments into a metal.", "The magnetic orders were compared without spin–orbit coupling, which is strong on Ir, and can change which is lowest.", "r²SCAN can give a metal moments that are too large, or that the real one lacks, and can choose the wrong order."], "caution": "The crystal's structure or ground state is in some doubt; see the notes after the results.", "structure": {"cell": {"a": 4.789, "c": 26.158}, "sites": [["Rb", "3a", 0, 0, 0], ["Ir", "3b", 0, 0, 0.5], ["P", "6c", 0, 0, 0.2318], ["O", "6c", 0, 0, 0.2886], ["O", "18f", 0.0158, 0.3781, 0.877]], "relaxed_in": "r²SCAN", "starting_structure": "a calculated one, made by putting other elements into a structure from the Materials Project or the Crystallography Open Database and relaxing it with the learned potential PET-OMat"}, "values": {"sites": {"Ir": {"isomer_shift_mm_per_s": -0.67, "quadrupole_splitting_mm_per_s": 2.17, "Vzz_1e21_V_per_m2": 14.1, "asymmetry": 0.02, "Vzz_axis": "along c", "contact_hyperfine_field_T": null}}}, "ground_state": {"method": "r²SCAN", "program": "dft", "energy_above_hull_meV_per_atom": 13, "magnetic_order": "ferromagnetic", "kind_of_order_is_decided_in_this_method": false}, "notes_on_the_results": {"notes": ["The parameters are for atoms at rest. Velocities are for the γ ray of 73 keV. The splitting has the sign of eQVzz, for the ground level's tabulated quadrupole moment Q of +751 mb (Stone, IAEA, INDC(NDS)-0833, 2021).", "At Ir the calculation gives a contact hyperfine field of −60.6 T, counted as positive along the crystal's net spin moment.", "By Löwdin's projections in the DFT code, Ir's d orbitals hold 6.70 electrons, and dxy + dx²−y² − (dxz + dyz)/2 − dz² is +0.21, with z along the axis of Vzz. These counts move charge from anions to cations, so they compare only between sites with like neighbours, and to about 0.03 electron. A positive imbalance makes Vzz more positive, but uneven p orbitals, which aren't counted, often outweigh it.", "The isomer shift is against Ir metal, from the density at the nucleus by a straight line that is fitted to the measured shifts of 7 sites. So few sites make the known error itself unsure, and five of them are complex ions, which we calculated in salts of our own choice.", "The remaining notes are on the crystal's structure and ground state.", "The magnetic order is undecided, since the lowest states are too close to rank with confidence.", "By the formula's charges, its Ir has four 5d electrons, and in an octahedron spin–orbit coupling usually leaves such an ion with no moment (J = 0). So the real crystal may well have no moments on Ir, and no order of them. In our tests K₂OsBr₆ and Ba₂YIrO₆ kept their moments even with the coupling, though both are really non-magnetic (Warzanowski et al., doi:10.1103/PhysRevB.108.125120, 2023; and Hammerath et al., arXiv:1707.06027, 2017).", "We don't give the band gap with spin–orbit coupling, which is in doubt."]}, "run_times": {"this_property": ["r²SCAN single point with electric field gradients (12 atoms, 1,092 k-points, spin-polarised): 1.7 min on 16 vCPUs (Intel Xeon).", "r²SCAN single point with electric field gradients on a coarser k-mesh as a check (12 atoms, 594 k-points, spin-polarised): 46 s on 16 vCPUs (Intel Xeon).", "r²SCAN single point (12 atoms, 594 k-points, spin-polarised): 1.9 min on 16 vCPUs (Intel Xeon).", "Together these used 70 vCPU-minutes."]}}